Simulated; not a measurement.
{"formula": "ScNiRhIr", "space_group": "Pmmm", "property": "plasma frequency and Fermi velocity", "method": {"name": "r²SCAN", "program": "The DFT code and BoltzTraP2 26.3.1", "known_error": "In our tests on 28 metals, its plasma frequencies missed the measured ones by 13% in the median and were mostly too high, most of all in the magnets Fe and FeSn, at 1.7 and 2.6 times the measured."}, "notes": ["BoltzTraP2 interpolated the bands from 559 irreducible k-points. The sums over the Fermi surface are at 300 K, without spin–orbit coupling. The plasma frequency is Drude's, unscreened. All electrons are taken to have one mean free path λ, which isn't calculated. Correlations that make electrons heavier are left out."], "values": {"plasma_frequency_eV": 5.64, "rms_fermi_velocity_1e5_m_per_s": 4.37, "resistivity_times_mean_free_path_1e-16_ohm_m2": 7.16, "lowest_plasma_frequency_eV": 5.22, "highest_plasma_frequency_eV": 6.05, "resistivity_times_mean_free_path_along_best_axis_1e-16_ohm_m2": 6.2, "resistivity_times_mean_free_path_along_worst_axis_1e-16_ohm_m2": 8.52}, "structure": {"cell": {"a": 3.716, "b": 3.875, "c": 3.921}, "sites": [["Sc", "1a", 0, 0, 0], ["Ni", "1g", 0, 0.5, 0.5], ["Rh", "1f", 0.5, 0.5, 0], ["Ir", "1d", 0.5, 0, 0.5]], "relaxed_in": "r²SCAN", "starting_structure": "a calculated one from the Alexandria database"}, "ground_state": {"method": "r²SCAN", "program": "dft", "energy_above_hull_meV_per_atom": 61, "magnetic_order": "none"}, "notes_on_the_results": {"notes": ["The plasma frequency is 6.05 eV along b, 5.63 along c and 5.22 along a, with a root mean square of 5.64. On their own k-mesh, these sums have 0.90 states per eV and atom at the Fermi level.", "The resistivity times λ is 6.20 × 10⁻¹⁶ Ω m² along b, 7.12 along c and 8.52 along a, with a harmonic mean of 7.16."]}, "run_times": {"this_property": ["r²SCAN single point with band energies, 3 runs (4 atoms, 784 k-points): from 9 s (bands at 320 k-points) to 18 s (bands at 559 k-points) on 4 vCPUs (AMD EPYC), summing to 40 s.", "BoltzTraP2, band interpolation and Boltzmann transport, 2 runs (4 atoms, 6 bands): 6 s (225 irreducible k-points) and 7 s (559 irreducible k-points) on 4 vCPUs (Intel Xeon).", "Together these used 3.5 vCPU-minutes."]}}